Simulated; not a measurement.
{"formula": "ErCuS2", "space_group": "Pnma", "property": "point defect", "of": {"defect": "Cu on Er's site"}, "method": {"name": "r²SCAN supercell at one k-point, searched from several starting structures in PBEsol, corrected for its size, and set against HSE06's band edges", "program": "VASP 6.6.1, with our DFT code for the band edges and the permittivity, and pydefect 0.10.1 for the correction"}, "notes": ["Charges from 0 to −4 were calculated, in a supercell of 64 atoms whose images lie 10.0 Å apart. There, at one mean-value k-point, away from Γ, VASP relaxed 16 defect structures with PBEsol, and then, with r²SCAN, the best at each charge that the defect held. A relaxation stops, often at its first step in the second functional, once it is predicted to gain under 4 meV more in the first or 8 meV in the second, and that gain is counted. One that runs out of steps may have up to 50 meV left. The size correction (after Kumagai and Oba) uses a static permittivity of 13.3 to 16.1 by axis.", "Only the nearest neighbours are listed, so longer bonds may be left out.", "The remaining notes are on the crystal's structure and ground state.", "Er is calculated as trivalent, with its 4f electrons held in the core, so their moment and levels are left out. Its PAW file is pslibrary's, regenerated with an added f projector that was set by agreement with VASP.", "r²SCAN puts Cu's and Ag's filled d levels too high, so such a compound's gap is typically 0.6 to 1.1 eV too narrow, and can close."], "caution": "Some of these results are doubtful; see the notes after them.", "values": {"stable_charges": null, "transition_levels": null, "formation_energy_with_fermi_level_at_valence_band_top_eV": null, "formation_energy_with_fermi_level_in_mid_gap_eV": null}, "structure": {"cell": {"a": 13.278, "b": 3.911, "c": 6.214}, "sites": [["Er", "4c", 0.1341, 0.25, 0.0003], ["Cu", "4c", 0.4556, 0.25, 0.1215], ["S", "4c", 0.2956, 0.25, 0.2595], ["S", "4c", 0.4603, 0.25, 0.744]], "relaxed_in": "r²SCAN", "starting_structure": "a measured one from the Crystallography Open Database"}, "ground_state": {"method": "r²SCAN", "program": "our DFT code", "energy_above_hull_meV_per_atom": 0, "magnetic_order_without_4f_moments": "none"}, "notes_on_the_results": {"notes": ["The band edges are HSE06's, by our DFT code, 2.7 eV apart. Aligned by the mean electrostatic potential, HSE06's valence-band top lies 0.63 eV below r²SCAN's, and its conduction-band bottom 0.10 eV above r²SCAN's, whose gap is 1.93 eV with the supercell's settings. The 4f electrons of Er are held in the core, so any band edge, level or trapping that they would bring is left out. Unless it is said below, a deep level stays put while those edges move, so its depth changes by that edge's shift.", "The defect's levels aren't settled, since at a charge of −4 a run didn't finish or didn't settle.", "The study goes on without counting those runs of the defect, so none of the numbers below is settled. As the Fermi level rises through the gap, the defect's charge goes from 0 to −1, then −2. (0/−1) isn't settled: at a charge of 0, a further hole may well be held like the one before it, but this method can't show by how much. (−1/−2) lies 1.10 eV above the valence-band top and 1.56 eV below the conduction-band bottom. It isn't known whether the defect can turn positive.", "At a charge of −2, it has 3 S at 2.24 to 2.26 Å, where Er had 6 S at 2.63 to 2.77 Å (of which 3 S are now 3.94 to 3.97 Å away), and lies 1.5 Å off the site. At a charge of −1, with one unpaired electron and 39% of the atoms' spin on three Cu, it has 3 S at 2.23 Å, where Er had 6 S at 2.63 to 2.77 Å (of which 3 S are now 3.89 Å away), and lies 1.5 Å off the site.", "Formation energy, not settled: 0.16 eV with the Fermi level in mid-gap (1.66 eV or less at the valence-band top and −2.50 eV at the conduction-band bottom), under the conditions of growth that favour the defect most, with chemical potentials, counted from the elements at 0 K, of −0.27 eV for Cu and −5.57 eV for Er, in equilibrium with solid CuS from the Materials Project. Under the conditions that favour it least, it costs 0.54 eV more. Where the energy is below zero, the defect would form until it had moved the Fermi level.", "At a charge of −1 the defect can capture an electron from the conduction-band bottom, which frees 1.56 eV. Its luminescence isn't settled, since its levels aren't, so these numbers are only for information. The atoms then move, by 1.6 amu^½ Å in mass-weighted distance, and give 0.19 eV to phonons, so the emission peaks at 1.37 eV. Of that relaxation, 0.12 eV is the correction for the cell's size, mostly for the ions' polarisation beyond it. The motion and its forces are only those within the cell. They relax too little within the cell for the phonons' energy to be told from noise, but by a classical estimate the band is 0.23 eV wide at half its height at 300 K. As it came, that energy is 31 meV, for a Huang–Rhys factor of 6.0, which is only for information. The two states' parabolas cross 2.5 eV up, which is the classical barrier to capture without light. Any error in HSE06's gap passes into these energies.", "At a charge of −4 at least one starting structure didn't settle, or rearranged the whole cell, and is left out. Where Cu has a partly filled d or f shell, its levels are less sure, since r²SCAN misplaces such a shell.", "These further numbers aren't settled. By r²SCAN's own states, at 0, −1, −2 and −4, (0/−1) lies 0.54 eV inside the valence band. A carrier in a wide orbital is counted from its band edge there, and moves with it from r²SCAN to HSE06. The energy of so spread a hole depends on the cell. At its one k-point, the perfect crystal's highest filled level lies 0.15 eV below the valence-band top."], "on_the_method": {"known_error": "This sort of defect wasn't checked systematically, but donors' levels deeper than 0.1 eV were 0.4 eV from measured ones on average, and anion vacancies' 0.6 eV; formation energies were 0.5 eV off for Schottky and Frenkel pairs, nearly all in halides, and a like calculation of neutral oxygen vacancies was 0.8 eV off."}}, "run_times": {"this_property": ["Our DFT code, r²SCAN single point (16 atoms, 30 k-points): 10 s on 4 vCPUs (AMD EPYC).", "Our DFT code, HSE06 single point with band energies (16 atoms, 30 k-points, bands at 4 k-points): 2.3 min on 16 vCPUs (AMD EPYC).", "Our DFT code, r²SCAN single point with band energies (16 atoms, 64 k-points, bands at 4 k-points): 19 s on 4 vCPUs (AMD EPYC).", "Our DFT code, r²SCAN DFPT Γ-point phonons, permittivity and Born charges with their ground state (16 atoms, 48 k-points, 384-point k-mesh for the field's response in a reduced basis): 8.5 min on 16 vCPUs (AMD EPYC).", "pydefect, finite-size charge corrections, 25 runs: 2 to 5 s each on 4 vCPUs (AMD EPYC), summing to 59 s.", "Its runs, timed or not, include those on the perfect crystal, and any on an element, but not those behind its hull of competing phases."]}}